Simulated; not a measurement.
{"formula": "MgCo4Ga5", "space_group": "P4/mmm", "property": "orbital make-up of the electronic states", "method": {"name": "r²SCAN, with Löwdin's projections of the states", "program": "our DFT code", "known_error": "In our tests on 61 crystals, our DFT code and VASP agreed within 0.05 eV on a centre and 1 point on a share nine times in ten, but another choice of orbitals often changes a share by 10 to 60% of itself, and typically moves a centre by 0.1 eV, or by 0.3 for an early metal's d and 0.7 for a metal's p."}, "notes": ["Our DFT code projects the states on free atoms' orbitals, made orthogonal by Löwdin's method, and our own script averages over energy, so counts and shares are approximate.", "A shell's centre is the mean energy of the middle 80% of its filled states, over all its element's atoms, and its marks are the means around their 10% and 90% points. Its count includes its share of the bonds, so a formally empty shell has one too.", "Energies are from the Fermi level, and states are counted down to −12 eV, or −17 for Ga 4s and Ga 4p. A shell may have gaps between its marks, so its centre is a mean and needn't be a level. Weight in a distant band can pull a mark far out, and the centre too.", "Densities of states are of both spins, and are converged to about 5%, except beside narrow peaks and in dips. Those at the Fermi level are averaged over about 0.1 eV, so beside a steep edge they take in its tail.", "The rest of the states lies in shells that aren't named, such as most elements' outer s, or in no orbital, as between the atoms. Most metals' empty p shells aren't projected on, so their neighbours' counts and shares take in part of that weight.", "The remaining notes are on the crystal's structure and ground state.", "r²SCAN puts the magnetic metals Cr, Fe and Co too low in energy beside many of their compounds, so one that has been made can seem unstable, most of all where that element is among its competing phases.", "r²SCAN can give a metal moments that are too large, or that the real one lacks, and can choose the wrong order."], "caution": "The crystal's structure or ground state is in some doubt; see the notes after the results.", "values": {"filled_shells": {"Co 3d": {"electrons_per_atom": 8.0, "centre_eV": -1.77, "lower_mark_eV": -3.8, "upper_mark_eV": -0.6}, "Ga 4s": {"electrons_per_atom": 1.1, "centre_eV": -7.39, "lower_mark_eV": -10.6, "upper_mark_eV": -3.3}, "Ga 4p": {"electrons_per_atom": 2.4, "centre_eV": -4.31, "lower_mark_eV": -8.9, "upper_mark_eV": -1.2}}, "states_at_the_fermi_level_per_eV_per_atom": 0.38, "mean_states_per_eV_per_atom_in_ranges_from_the_fermi_level": {"−1.5 to 0 eV": 1.17, "−0.3 to 0 eV": 0.47, "0 to 0.3 eV": 0.33, "0 to 1.5 eV": 0.41}, "shares_at_the_fermi_level_percent": {"Co 3d": 64, "Ga 4p": 23, "Ga 4s": 5, "the rest": 8}, "states_at_the_fermi_level_per_eV_per_atom_of_its_element": {"Co 3d": 0.61, "Ga 4s": 0.04, "Ga 4p": 0.18}}, "structure": {"cell": {"a": 2.876, "c": 15.613}, "sites": [["Mg", "1a", 0, 0, 0], ["Co", "2g", 0, 0, 0.2292], ["Co", "2g", 0, 0, 0.4102], ["Ga", "1d", 0.5, 0.5, 0.5], ["Ga", "2h", 0.5, 0.5, 0.1371], ["Ga", "2h", 0.5, 0.5, 0.319]], "relaxed_in": "r²SCAN", "starting_structure": "a calculated one from the Alexandria database"}, "ground_state": {"method": "r²SCAN", "program": "our DFT code", "energy_above_hull_meV_per_atom": 61, "magnetic_order": "antiferromagnetic", "kind_of_order_is_decided_in_this_method": false}, "notes_on_the_results": {"notes": ["Within 1.5 eV of the Fermi level the density of states, per eV and atom and averaged over about 0.1 eV, is highest (1.81) at −1.45 eV. It stays above half of that from −2.03 to −0.53 eV, which reaches beyond those 1.5 eV. Within 1.5 eV of the Fermi level it is lowest (0.31) at +0.65 eV.", "The remaining notes are on the crystal's structure and ground state.", "The magnetic order is undecided, since the lowest states are too close to rank with confidence."]}, "run_times": {"this_property": ["Our DFT code, r²SCAN single point with density of states (20 atoms, 432 k-points, 1,587-point k-mesh for the density of states, spin-polarised): 3.8 min on 16 vCPUs (Intel Xeon)."]}}